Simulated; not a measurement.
{"material": "P4mm BaTiO₃(100) on Fm-3m VN(100)", "what": "A dielectric film's permittivity, and the inverse capacitance of its ideal interface, calculated in r²SCAN+rVV10", "check_against_measurements": "The interface capacitance from this method failed its check against measurements, so it is only an ideal, abrupt interface's and shouldn't be taken for a real device's. On six measured capacitors it did worse than guessing, being about 60 m²/F too low for two of amorphous Al₂O₃, for which sapphire stood in, and from 7 too low to 9 too high for the others. The permittivities were far better than guessing, but also missed the bars that were set beforehand: the static one through a few crystals with soft modes, and the electronic one narrowly.", "cell": {"method": "Both lattices are from r²SCAN+rVV10 in VASP, and the electrode is strained to fit the film. This is the pair's smallest fit, whose faces needn't be those that would grow. The learned potential PET-MAD, with D3's dispersion, relaxed 32 placings and chose the endings and how the two lie. r²SCAN+rVV10 in our DFT code then relaxed the stack to 0.01 eV/Å, within any symmetry that it nearly had, and with the electrode's last 3 Å held where that potential left it. The DFT runs have no spin. It wasn't searched for unstable modes, and nothing tests whether the two would react.", "film": {"bulk_lattice_lengths_A": [3.976, 3.976, 4.038], "atoms": 30, "thickness_between_outer_atoms_A": 21.8, "plane_at_the_interface_before_relaxing": "1 Ti and 2 O"}, "electrode": {"bulk_lattice_lengths_A": [4.099, 4.099, 4.099], "atoms": 20, "thickness_between_outer_atoms_A": 8.5, "plane_at_the_interface_before_relaxing": "2 V and 2 N", "strain_in_the_plane": "−1.5% and −3.0%"}, "shortest_distance_across": "1.99 Å, from the electrode's V to the film's O"}, "with_frozen_ions": {"method": "r²SCAN+rVV10, with electrons and then holes drawn in by a charged sheet over the film. The ions are frozen.", "program": "our DFT code", "no_value": "The gate changed the filling of the film's own levels by more than our limit, which is 2% of the added carriers, with both electrons and holes. That says nothing of a real stack's leakage, since this functional's gaps are too narrow and the levels may belong to the film's cut faces."}, "bulk_crystal": {"method": "The dielectric response of the film's bulk crystal in r²SCAN+rVV10, along the film's normal, at 0 K and in a fixed cell", "program": "our DFT code", "known_error": "Against measurements, the electronic value was 5% too high on average (41 crystals). The static one was a median of 5% off (43), but up to 60% too high where a mode is soft, and over three times too high in rutile.", "why_null": "The crystal has an unstable mode at 0 K, and so no static permittivity.", "pressure_at_this_lattice_GPa": 0.0, "static_permittivity": null, "electronic_permittivity": 5.81}, "structure": {"about": "As relaxed above. The first 30 atoms are the film's.", "cell_in_the_plane_A": [[3.976, 0.0], [0.0, 4.038]], "symbols": "Ba O Ti O O Ba O Ti O O Ba O Ti O O Ba O Ti O O Ba O Ti O O Ba O Ti O O V N V N V N V N V N V N V N V N V N V N", "positions_A": "0.00 0.03 38.28; 1.99 2.01 38.33; 1.99 2.08 36.45; 1.99 4.01 36.42; 3.98 2.02 36.42; 0.00 0.04 34.38; 1.99 2.00 34.39; 1.99 2.12 32.43; 1.99 3.97 32.41; 0.00 2.00 32.41; 0.00 0.04 30.43; 1.99 1.99 30.42; 1.99 2.12 28.45; 1.99 3.97 28.44; 0.00 1.99 28.44; 0.00 0.04 26.46; 1.99 1.99 26.45; 1.99 2.12 24.48; 1.99 3.96 24.47; 0.00 1.99 24.46; 0.00 0.03 22.48; 1.99 1.99 22.47; 1.99 2.11 20.51; 1.99 3.97 20.49; 0.00 1.99 20.49; 3.98 4.05 18.51; 1.99 2.00 18.51; 1.99 2.02 16.54; 1.99 4.03 16.51; 0.00 2.00 16.51; 1.99 3.98 6.28; 1.99 1.97 6.00; 1.99 1.95 8.08; 1.99 3.97 8.23; 1.99 3.86 10.49; 1.99 1.90 10.20; 1.99 2.16 12.22; 1.99 0.09 12.45; 1.99 4.03 14.53; 1.99 2.02 14.42; 3.98 1.96 6.28; 3.98 3.98 6.00; 3.98 3.97 8.08; 3.98 1.96 8.23; 0.00 2.02 10.45; 3.98 4.01 10.24; 0.00 3.97 12.43; 0.00 1.97 12.44; 0.00 1.98 14.53; 0.00 4.01 14.48"}, "run_times": ["structure search with the learned potential PET-MAD and D3 (50 atoms): 155 s on 16 vCPUs (AMD EPYC).", "r²SCAN+rVV10 relaxation of the stack in our DFT code (50 atoms): 159 s on 16 vCPUs (AMD EPYC).", "r²SCAN+rVV10 gating of the stack with frozen ions in our DFT code, 2 runs (50 atoms): 203 to 253 s each on 16 vCPUs (AMD EPYC).", "r²SCAN+rVV10 dielectric response of the bulk crystal in our DFT code (5 atoms): 34 s on 16 vCPUs (AMD EPYC)."]}